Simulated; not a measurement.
{"formula": "V2NiGe", "space_group": "P2_1/m", "property": "magnetic ground state among collinear orders", "method": {"name": "r²SCAN", "program": "dft", "known_error": "On metals of V to Ni other than oxides and halides in our tests, it told rightly whether a magnet has a net moment or is an antiferromagnet in 82 of 96, made strong magnets' net moments 14% too large on average, and gave moments to 13 of 22 that have no magnetic order. Its competing phases and elements may have used any of our builds. Put on one zero, their energies agreed within 0.13 meV per atom in nine of ten, but about one magnetic run in fifty ended in another state."}, "notes": ["The moments are spins alone, and a site's is that within a sphere whose radius is about 0.4 of its atom's shortest bond.", "A label such as V1 counts that element's sites, in the structure's order.", "Plain r²SCAN's moments in the antiferromagnetic metals that we tested were about right where the measured ones are large, but 1 to 2 μB too high where those are about 2 μB or less. Plain r²SCAN also gives moments, small or large, to many metals that have no magnetic order."], "caution": "Some of these results are doubtful; see the notes after them.", "values": {"magnetic_order": "antiferromagnetic", "kind_of_order_is_decided_in_this_method": false, "net_moment_μB_per_formula_unit": 0.0, "site_moments_μB": {"V1": [0.98, -0.98], "V2": [0.73, -0.73], "Ni": [0.18, -0.18]}, "list_of_orders": [{"order": "the ground state's order (spins opposed in all of the V1–V2 pairs at 2.55 Å, all at 2.57 Å, all at 2.62 Å, none of the V1–V1 pairs at 3.16 Å, all of the V2–V2 pairs at 3.93 Å and none of the V1–V2 pairs at 4.74 Å)", "energy_meV_per_magnetic_atom": -2.8}, {"order": "spins opposed in all of the V1–V2 pairs at 2.55 Å, all at 2.57 Å, all at 2.62 Å, none of the V1–V1 pairs at 3.16 Å, none of the V2–V2 pairs at 3.93 Å and all of the V1–V2 pairs at 4.74 Å", "energy_meV_per_magnetic_atom": 0}, {"order": "spins opposed in all of the V1–V2 pairs at 2.55 Å, half at 2.57 Å, all at 2.62 Å, half of the V1–V1 pairs at 3.16 Å, half of the V2–V2 pairs at 3.93 Å and all of the V1–V2 pairs at 4.74 Å (0.7 μB on V)", "energy_meV_per_magnetic_atom": 11.9}]}, "structure": {"cell": {"a": 5.176, "b": 4.164, "c": 5.191, "beta": 114.54}, "sites": [["V", "2e", 0.1288, 0.25, 0.3536], ["V", "2e", 0.6353, 0.25, 0.3534], ["Ni", "2e", 0.1754, 0.25, 0.8562], ["Ge", "2e", 0.6765, 0.25, 0.8556]], "relaxed_in": "r²SCAN", "starting_structure": "a calculated one from the Alexandria database"}, "ground_state": {"method": "r²SCAN", "program": "dft", "energy_above_hull_meV_per_atom": 36}, "notes_on_the_results": {"notes": ["By their coarse meshes of k-points, the list's energies can be several meV off.", "The magnetic order is undecided, since the lowest states are too close to rank with confidence. One of them has a net moment of 0.3 μB per formula unit, and the values are for another. Spins are opposed in all of the V1–V2 pairs at 2.56 Å and in all at 2.62 Å.", "This is the lowest state found from 26 collinear starts. The list's distances and energies, per V, are from rougher runs with fewer k-points, on the structure relaxed from parallel spins. With the two compared states relaxed and with the full k-points, this state lies 3.3 meV per V below the state that parallel spins led to. Some spins of a parallel start turned over by themselves, so there is no relaxed parallel state to compare with. The list leaves out further states, from +15.2 up."]}}